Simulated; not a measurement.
{"step": "CCHCHCHCHCO* → CHCHCHCHC* + CO*", "face": "Rh(111)", "about": "Part of a network of reactions for the thermal atomic layer deposition of Rh on itself. The slab was cut from the crystal at rev-vdW-DF2's lattice (a = 3.811 Å), and is 6.6 Å thick, with its lowest 50% of atoms held. In rev-vdW-DF2's tests of this slab with Cl, CO and an adatom, a finer k-mesh than the energies' moved an energy of adsorption by up to 0.01 eV (0.6%), a wider cell (where the site was the same) by 0.04 eV (2.1%), and more held layers by 0.06 eV (3.0%), where the percentages are of those energies' mean size. The clean slab has no moment in rev-vdW-DF2, but r²SCAN+rVV10 has a magnetic state that is 3 meV an atom lower, which isn't used.", "method": "Plane-wave PAW DFT in our DFT code. rev-vdW-DF2 made the structures and vibrations, from starts that learned potentials proposed, and r²SCAN+rVV10, optB88-vdW and RPBE are single points on those structures. optB88-vdW is close kin to rev-vdW-DF2, so their agreement shows little, and RPBE has no dispersion, so it binds large fragments too weakly. A star marks what is adsorbed. Each fragment is alone in its cell on a clean face, where a film that grows is crowded and rough. Energies are electronic, with no zero-point energy unless they say so. The slab is Rh64, with its lowest 32 atoms held, in a cell of 1.01 nm² by 22.5 Å, with a dipole correction. Its k-mesh is 2×2 shifted for structures and 3×3 shifted for energies, which are extrapolated from a Gaussian smearing of 0.2 eV. Each energy had a search for lower electronic states. rev-vdW-DF2's also tested for a magnet, and the other methods have spin only where it found one. Wavenumbers are with the slab held still, so by the reduced mass the stretch of a bond to one of its atoms is too low, by up to about half where that atom is much the lighter. Reactants and products are each at their lowest found, and apart, from runs that aren't among those timed here. Atoms count as bonded within 1.22 times the sum of their covalent radii plus 0.1 Å, and hollows of different stacking aren't told apart.", "search": "The learned potential PET-MAD began 18 scans and 40 guesses with the bonds half made, and refined the lowest, which it also tried at 24 other places. Another learned potential climbed from 32 copies of the lowest tops. DFT tried 4 of the lowest paths, and a lower one may exist. Moves between sites and conformers are taken to be faster than the step. One calculator jumped between all these structures, which is the likely cause of any warning on its trajectory's energy.", "known_errors": ["Against 15 barriers of small molecules on Ru, Rh, Ir and NiAl, derived from measurements (three are those of functionals that match molecular beams, one of them RPBE), the mean absolute error was 0.41 eV (46% of the mean size) in rev-vdW-DF2, 0.50 (55%) in r²SCAN+rVV10, 0.35 (39%) in optB88-vdW and 0.16 (18%) in RPBE. On average rev-vdW-DF2 put the 7 from the gas 0.56 eV (77%) too low, the 5 splittings on the surface 0.29 eV (31%) too low and the 3 recombinations 0.28 eV (22%) too high. In rev-vdW-DF2, 29 differences between them of over 0.2 eV (0.87 on average) were 58% off, and 86% had the right sign. So rev-vdW-DF2 missed our pass mark (0.2 eV and 25%, with differences under 50% off and 85% right in sign). RPBE met it. Trends between faces are barely tested. No measured case had a halogen, a precursor or a large ligand, or was on Mo or a silicide.", "A random 162 steps were searched again on PET-MAD alone, about three times as hard and from another seed. In rev-vdW-DF2 its top was over 0.1 eV lower (about 14% of a typical barrier) in 24, and that much higher in 11. Only 10 of the lower ones were converged saddles that lead to the products, and those were at most 0.5 eV lower.", "As a test of the program alone, VASP made r²SCAN+rVV10 single points on the same structures for 1099 steps of smaller fragments without spin. Its barriers differed from our DFT code's by a mean 0.004 eV (0.6% of their mean size), and by at most 0.03."], "outcome": "The top is a saddle that was converged on DFT's forces, with a negative curvature along its mode. DFT relaxations from its two sides gave the structures before and after it. Those could stop at 0.05 eV/Å, so either may be a shelf and no true minimum.", "top_above_the_reactants_eV": {"rev-vdW-DF2": 0.78, "r²SCAN+rVV10": 0.85, "optB88-vdW": 0.78, "RPBE": 0.62, "range": "0.23 eV, 30% of their mean size (0.07 eV without RPBE)"}, "reaction_energy_eV": {"rev-vdW-DF2": -0.7, "r²SCAN+rVV10": -0.71, "optB88-vdW": -0.68, "RPBE": -0.84, "range": "0.16 eV, 22% of their mean size (0.03 eV without RPBE)", "signs": "agree"}, "rates": {"about": "By transition-state theory, at kT/h over the highest in free energy of the top and the two sides, with no tunnelling, diffusion or count of equivalent paths. Where two fragments meet, a constant is per site, and is to be multiplied by both coverages. The adsorbate's atoms vibrate harmonically on a rigid slab, with imaginary modes and those under 50 cm⁻¹ raised to that, which understates the entropy of what is loosely bound.", "°C": [200, 300, 400], "forward": {"rev-vdW-DF2_zero_point_change_to_the_top_eV": -0.07, "rev-vdW-DF2_prefactor_over_the_top_at_300_°C_per_s": "4.3e+13", "log10_rate_constant_per_s": {"rev-vdW-DF2": [6.0, 7.4, 8.4], "r²SCAN+rVV10": [5.3, 6.8, 7.9], "optB88-vdW": [6.0, 7.4, 8.4], "RPBE": [7.7, 8.8, 9.6], "range": [2.4, 2.0, 1.7], "range_without_RPBE": [0.7, 0.6, 0.5]}}, "backward": {"rev-vdW-DF2_zero_point_change_to_the_top_eV": 0.02, "rev-vdW-DF2_prefactor_over_the_top_at_300_°C_per_s": "9.9e+12", "log10_rate_constant_per_s": {"rev-vdW-DF2": [-3.0, -0.2, 1.8], "r²SCAN+rVV10": [-3.7, -0.8, 1.3], "optB88-vdW": [-2.7, 0.0, 2.0], "RPBE": [-2.7, 0.0, 2.0], "range": [1.0, 0.8, 0.7], "range_without_RPBE": [1.0, 0.8, 0.7]}}}, "in_rev-vdW-DF2": {"apart": {"CCHCHCHCHCO*": "C to 3 Rh (×2); C to 1 Rh (×4); O to 1 Rh", "CHCHCHCHC*": "C to 3 Rh; C to 1 Rh (×3); C to 2 Rh", "CO*": "C to 3 Rh"}, "along_the_path": {"before": {"eV_against_the_top_on_the_structures_mesh": -0.23, "parting_C8–C10_Å": 1.46, "bonded": "C to 3 Rh; C to 1 Rh (×5)"}, "top": {"eV_against_the_top_on_the_structures_mesh": 0.0, "parting_C8–C10_Å": 1.78, "bonded": "C to 3 Rh; C to 1 Rh (×4); C to 2 Rh"}, "after": {"eV_against_the_top_on_the_structures_mesh": -1.48, "parting_C8–C10_Å": 2.93, "bonded": "C to 3 Rh (×2); C to 1 Rh (×3); C to 2 Rh"}}, "at_the_top": {"bonds_to_the_slab_Å": {"C1–Rh(s)": [1.94, 1.98, 2.07], "C2–Rh(s)": [2.17], "C4–Rh(s)": [2.49], "C6–Rh(s)": [2.14], "C8–Rh(s)": [2.16, 2.18], "C10–Rh(s)": [1.87]}, "own_bonds_Å": {"C1–C2": 1.43, "C2–C4": 1.45, "C4–C6": 1.42, "C6–C8": 1.48, "C8–C10": 1.78, "C10–O11": 1.18}, "bader_charge_e": -0.56, "bader_charges_e": {"C1": -0.33, "C2": -0.06, "C4": -0.05, "C6": -0.06, "C8": -0.2, "C10": 0.94, "O11": -1.09}, "work_function_eV": {"clean": 5.43, "with_it": 4.84}, "d_band_centre_of_the_bonded_atoms_when_clean_eV": -1.77, "largest_move_of_a_slab_atom_Å": 0.21, "wavenumbers_cm-1": "450i 61 129 181 211 262 303 382 426 433 455 489 518 557 580 750 773 800 850 901 929 1019 1077 1153 1170 1323 1354 1398 1847 2960 3016 3043 3068", "structure_Å": "C1 0.00 0.00 1.30; C2 0.19 -1.14 2.14; H3 -0.63 -1.55 2.74; C4 1.52 -1.69 2.33; H5 1.57 -2.67 2.81; C6 2.73 -0.97 2.19; H7 3.61 -1.40 2.67; C8 2.75 0.47 1.85; H9 2.34 1.21 2.56; C10 4.44 0.98 2.02; O11 5.00 1.17 3.04; Rh(s) -1.33 0.79 0.13; Rh(s) -0.01 -1.65 0.05; Rh(s) 1.42 0.80 0.19; Rh(s) 2.72 -1.63 0.15; Rh(s) 4.12 0.81 0.19"}}, "run_times": ["a search for a fragment's poses with the learned potential PET-MAD (75 atoms): 733 s on 16 vCPUs (AMD EPYC).", "a search for a step's saddles with the learned potential PET-MAD (75 atoms): 1,285 s on 16 vCPUs (Intel Xeon).", "rev-vdW-DF2 search for a saddle and its ends in our DFT code, with the learned potential PET-MAD choosing the steps, 2 runs (75 atoms): 719 to 727 s each on 16 vCPUs (AMD EPYC, Intel Xeon).", "rev-vdW-DF2 relaxation of a slab in our DFT code (64 atoms): 27 s on 16 vCPUs (AMD EPYC).", "rev-vdW-DF2 single point on a slab in our DFT code, with a search for lower electronic states, 3 runs (64 to 75 atoms): 21 to 254 s each on 16 vCPUs (AMD EPYC).", "r²SCAN+rVV10 single point on a slab in our DFT code, with a search for lower electronic states, 2 runs (64 to 75 atoms): 103 to 324 s each on 16 vCPUs (AMD EPYC, Intel Xeon).", "optB88-vdW single point on a slab in our DFT code, with a search for lower electronic states, 2 runs (64 to 75 atoms): 43 to 107 s each on 16 vCPUs (AMD EPYC, Intel Xeon).", "RPBE single point on a slab in our DFT code, with a search for lower electronic states, 2 runs (64 to 75 atoms): 26 to 104 s each on 16 vCPUs (AMD EPYC, Intel Xeon).", "searches for saddles and their ends with a learned potential, and not DFT (75 atoms): 17 s on one shared H100.", "rev-vdW-DF2 force constants of an adsorbate by finite differences in our DFT code, 2 runs (75 atoms): 399 to 685 s each on 16 vCPUs (AMD EPYC, Intel Xeon)."]}